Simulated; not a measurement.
{"formula": "Bi2Te2Se", "space_group": "P2_1/m", "property": "orbital make-up of the electronic states", "method": {"name": "r²SCAN+rVV10, with Löwdin's projections of the states", "program": "our DFT code", "known_error": "In our tests on 61 crystals, our DFT code and VASP agreed within 0.05 eV on a centre and 1 point on a share nine times in ten, but another choice of orbitals often changes a share by 10 to 60% of itself, and typically moves a centre by 0.1 eV, or by 0.3 for an early metal's d and 0.7 for a metal's p."}, "notes": ["Our DFT code projects the states on free atoms' orbitals, made orthogonal by Löwdin's method, and our own script averages over energy, so counts and shares are approximate.", "A shell's centre is the mean energy of the middle 80% of its filled states, over all its element's atoms, and its marks are the means around their 10% and 90% points. Its count includes its share of the bonds, so a formally empty shell has one too.", "Energies are from the valence-band top, and states are counted down to −17 eV. A shell may have gaps between its marks, so its centre is a mean and needn't be a level. Weight in a distant band can pull a mark far out, and the centre too.", "The shares of the highest filled and the lowest empty state are means over any states that are degenerate with them. Those within 0.3 eV can differ, since a flatter band nearby can outweigh that state.", "The rest of the states lies in shells that aren't named, such as most elements' outer s, or in no orbital, as between the atoms.", "These states are calculated without spin–orbit coupling, which would split Bi 6p, Se 4p and Te 5p, and could mix or swap the make-up of the band edges.", "The remaining notes are on the crystal's structure and ground state.", "The ground state's two gaps alone don't show whether spin–orbit coupling has inverted the bands.", "Without spin–orbit coupling, the gap in r²SCAN+rVV10 of a compound of Pb, Bi or Po can be far wider than the real one, as it is in PbTe and Bi₂Te₃.", "With spin–orbit coupling a gap in r²SCAN+rVV10 is usually too narrow, unless the bands are inverted, so it needn't be nearer the real one than the gap without."], "structure": {"cell": {"a": 6.26, "b": 4.349, "c": 12.386, "beta": 101.61}, "sites": [["Bi", "2e", 0.1125, 0.25, 0.1495], ["Bi", "2e", 0.2796, 0.25, 0.5878], ["Te", "2e", 0.6333, 0.25, 0.2397], ["Te", "2e", 0.8106, 0.25, 0.6152], ["Se", "2e", 0.7451, 0.25, 0.9628]], "relaxed_in": "r²SCAN+rVV10", "starting_structure": "a calculated one from the Alexandria database"}, "values": {"filled_shells": {"Bi 6s": {"electrons_per_atom": 2.0, "centre_eV": -10.69, "lower_mark_eV": -13.1, "upper_mark_eV": -4.9}, "Bi 6p": {"electrons_per_atom": 2.5, "centre_eV": null, "lower_mark_eV": null, "upper_mark_eV": -1.6}, "Te 5s": {"electrons_per_atom": 1.9, "centre_eV": -10.53, "lower_mark_eV": -12.3, "upper_mark_eV": -7.5}, "Te 5p": {"electrons_per_atom": 4.4, "centre_eV": -2.02, "lower_mark_eV": -4.8, "upper_mark_eV": -0.5}, "Se 4p": {"electrons_per_atom": 4.4, "centre_eV": -2.46, "lower_mark_eV": -5.1, "upper_mark_eV": -0.8}}, "shares_within_0.3_eV_of_the_valence_band_top_percent": {"Te 5p": 74, "Se 4p": 13, "Bi 6s": 7, "Bi 6p": 4, "the rest": 2}, "shares_within_0.3_eV_of_the_conduction_band_bottom_percent": {"Bi 6p": 68, "Te 5p": 18, "Te 5s": 6, "Se 4p": 3, "Bi 6s": 1, "the rest": 3}, "shares_of_the_highest_filled_state_percent": {"Te 5p": 69, "Se 4p": 19, "Bi 6s": 8, "Bi 6p": 3, "the rest": 2}, "shares_of_the_lowest_empty_state_percent": {"Bi 6p": 78, "Te 5p": 9, "Te 5s": 8, "Se 4p": 1, "Bi 6s": 1, "the rest": 3}}, "ground_state": {"method": "r²SCAN+rVV10", "program": "our DFT code", "energy_above_hull_meV_per_atom": 95, "magnetic_order": "none"}, "notes_on_the_results": {"notes": ["Part of Bi 6p lies far down, among the s bands, which pull its lower mark down to −9.3 eV, and can pull its centre too, which comes out at −3.58 eV, so neither is given as a value.", "The remaining notes are on the crystal's structure and ground state.", "Started from a learned potential's guess instead, DFT relaxes the crystal into another form, with space group P2_1/m and 34.88 Å³ per atom, which is 52 meV per atom lower.", "The crystal lies 95 meV per atom above another structure of this formula, one from the Materials Project in space group R-3m."]}, "run_times": {"this_property": ["Our DFT code, r²SCAN+rVV10 single point with density of states (10 atoms, 105 k-points, 585-point k-mesh for the density of states): 30 s on 16 vCPUs (AMD EPYC)."]}}